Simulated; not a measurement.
{"film": "NiSi", "face": "NiSi(010)", "precursor": "NiCp(NO)", "co_reactants": ["Si2Cl6", "H2"], "abbreviations": {"CpH": "cyclopentadiene, C5H6", "Cp": "cyclopentadienyl, C5H5"}, "about": "A calculated cycle of thermal atomic layer deposition (ALD), in growth on one face of the film itself, so it says nothing of nucleation on another material. Its values are calculated, and use a measurement only where they say so. The precursor and the process may never have been tried, and volatility wasn't calculated. * marks an adsorbed species, (g) a gas and (s) a solid. Formulas show which atoms are joined, and no multiple bonds.", "caveat": "In rev-vdW-DF2's tests of this slab with Cl, CO and an adatom, a finer k-mesh than the energies' moved an energy of adsorption by up to 0.01 eV (0.9%), a wider cell (where the site was the same) by 0.05 eV (3.9%), and more held layers by 0.03 eV (2.3%), where the percentages are of those energies' mean size. Large adsorbates in the wide cell also shift the top atoms sideways, by up to 0.5 Å, which those tests don't cover. ", "series": ["Thermal ALD on NiSi(010) with Si2Cl6 and then H2, in which the metal's precursor changes", "Thermal ALD on NiSi(010) from NiCp(NO), in which the co-reactant changes", "Thermal ALD from NiCp(NO) and Si2Cl6 and then H2, in which the film or its face changes"], "conditions": "NiCp(NO) at 10 Pa for 2 s, then Si2Cl6 at 100 Pa for 10 s, then H2 at 100 Pa for 10 s, each followed by 5 s in vacuum.", "method": {"slab": "The slab was cut from the crystal at rev-vdW-DF2's lattice (a = 5.156, b = 3.364, c = 5.600 Å), and is 6.7 Å thick, with its lowest 40% of atoms held and Ni and Si outermost. In rev-vdW-DF2 its surface energy is 16% above that of the lowest face that was tried, (111), at chemical potentials midway between those of the film's equilibria with its two neighbouring solids.", "dft": "Plane-wave PAW DFT in our DFT code. Each adsorbed fragment and each step was calculated alone on a slab about 11 to 14 Å wide. Learned potentials proposed poses and paths, and rev-vdW-DF2 gave the structures and the adsorbates' harmonic vibrations. r²SCAN+rVV10, optB88-vdW and RPBE are single points on those. optB88-vdW is close kin to rev-vdW-DF2, so their agreement shows little. RPBE has no dispersion, and can leave a molecule unbound on those structures, which acts as a false barrier to its landing, so its kinetics means little for bulky precursors.", "network": "The steps were listed by rule: the loss of each ligand, the scissions of small fragments, chosen transfers of H and of ligands, and the ways to volatile products. A step outside that list may be faster. A metal complex or silane that any of our cycles doses is taken only in the pose in which it lands, even where a step makes it on the face. Some have a form that is lower by 0.2 to about 2 eV, so such a step can be far too slow. A larger ligand breaks down only by the one or two routes that a rough search with the learned potential PET-MAD found easiest, and takes H in one order. That choice matters: for one Ru precursor, adding other cycles' carbon fragments cut the growth 7 to 600 times, and the precursor's own deposition thousands of times.", "rates": "Harmonic transition-state theory, on the adsorbates' own modes less a saddle's lowest, with those under 50 cm⁻¹ raised to that, and ideal gases with their full entropy. There's no tunnelling, and equivalent paths count once. Diffusion and a molecule's landing in its adsorbed state are assumed to have no barrier. An atom joins or leaves a solid, with no barrier, as a bare adatom. On a flat face a lone one usually lies well above the solid, so the last ligand may leave more easily at a real step or island. A metal atom can also do so with one of the face's O, as at a kink, and in a further run with one halogen. Either can give etching, which may or may not be real. Where DFT's layers of a compound film's own elements, or of Al or Zn, gather into islands, atoms also pass straight between those and the solids, which can speed etching as well as growth, though a step's values are a lone adatom's. Other atoms first have to leave theirs.", "simulation": "Our own mean-field rate equations, with 15 sites a nm² and nothing fitted to measurements, ran from the clean face for up to 100 cycles. Residues can go on building up for thousands, so even a growth that isn't marked as still changing may later fall, or stop. By-products never return, one with a metal, Si or B but no C or H leaves no faster than its vapour pressure in that functional allows (where it isn't also a reactant, and the calculated solids and 100 Pa of O2 can make it up; RPBE's is often many powers of ten above the others', and can give false etching), and the face keeps its structure. In a cycle, residues stay on top and block the face, and a solid that their chemical potentials favour is only noted. The precursor was also run by itself, on the steps that all its cycles on this face share, and once more with its metal's carbides, nitrides, oxides and phosphides free to grow and one atomic layer of the film within reach. Any carbon of its own can also become graphite, with no barrier, in a third such run, and in no other. In those three its own O, and its N except on a nitride, are crowded as its other fragments are. No other solid has a surface of its own, so the model can miss the growth of an oxide that ends a real window. The cycles ended sooner only where they repeated exactly, or were very slow to integrate. Any others are marked as still changing if their deposit varied by over 5% plus 0.005 atoms a nm² in the last 30, unless they swing. A swing's mean can depend on the time steps. The metal and each calculated compound of the film's two elements can grow, with no barrier to nucleation or to mixing, though a bare metal atom reaches a compound only through its pure solid, and one atomic layer of the earlier film can react in each cycle, or in the whole of a reactant's run by itself. Many windows rest on that depth. Si or B that nothing takes up stays adsorbed, so its dose limits itself by assumption. Bare foreign adatoms that are under 1e-20 a site name no solid, unless the face also holds islands of them, or bare carbon chains.", "crowding": "A fragment's binding weakens as in DFT's layers of it, or of one with the same two or more atoms other than H, and steeply beyond the densest, which a small cell can make too sharp for a large ligand. Any other, and NH3, is raised by the layer's spreading pressure times its van der Waals footprint, and if it's volatile by at most its binding. Any attraction in DFT's layers is left out, unless single atoms gather into islands. A gas with a calculated vapour pressure counts as volatile above 1e-4 Pa, a sharp switch that can itself start or stop the growth. Only this cycle's own layers lend their curves, so another cycle on this face may crowd the same fragment differently. A molecule that may lie on top of the layer takes almost no room, so one that evaporates slowly can pile up past a layer. A metal complex's saddle is raised as its reactants are, and any other by the mean of its two sides. There are no hydrogen bonds between unlike species, so NH3 and H2O are hindered too much. In 5678 of our rev-vdW-DF2 calculations of a fragment or a saddle in a layer of another, made after this rule was chosen, the mean rise was 0.52 eV, and 0.80 eV by this rule, whose mean error was 0.50 eV (77% of the rises' mean size). 40% of those layers were of O, CO, Cl or F, and 75% on pure metals. A full layer can jam, since a step's products need their whole size in it, which can give a false lack of growth. Growth can be very sensitive to those sizes: making one residue 7% smaller cut one cycle's a hundredfold, and giving fragments that differ only in H their own sizes, in place of one, moved some onsets by over 200 K, in several functionals alike. The model also assumes that H crowds only H, that bare metal atoms crowd only each other, that a co-reactant's own O, N, halogen, Si, B, Al or Zn species crowd only each other (but for O beside a halide or oxide precursor), and that all the rest crowd each other. In DFT's layers those groups do crowd each other. The assumption stands in for a real layer's defects and for reactions on top of it, so the groups' amounts can add up to more than a real face holds. One further run has a single group. Where a layer was calculated in two cells, and its lone fragment binds more strongly in the wider one than in the narrower, that gain is left out, as is any smaller repulsion."}, "checks_against_measurements": ["This model missed our pass mark against published processes (70% of each outcome right, and temperatures within 50 K, better than guessing their median and 75% in order). So did an earlier version, whose cases guided its changes. It ran at its own doses, on flat faces, and is fitted to no case, but wasn't built blind to any. Growth counted, self-limited or not, at any temperature that the paper tried, unless one foreign solid stayed favoured. The figures are rev-vdW-DF2's. Its new cases are too few for a pass. Of 6 processes that grew the metal, it grew it in 3, but all of those are just old cases with one more dose. In 6 that grew an oxide or a nitride, it grew no metal, but nothing else either. For 7 precursors, its temperatures of decomposition were a mean 219 K from the published ones (42% of the absolute temperature; +162 K with its sign), or 120 K (23%; +40 K) if their carbon can become graphite, against 85 K for guessing their median. Many of the published ones are only upper bounds, and one is disputed. On the old cases, which are no test of the changes, it grew the metal in 19 of the 24 that did (RPBE in 4, and rev-vdW-DF2 in 2 if every adsorbate crowds every other), and wrongly in 3 of the 11 that didn't. It was off by 78 K (16%; +58 K) in 18 lowest reported temperatures of growth, against 47 K for guessing, and by 267 K (50%; +255 K) in 8 of decomposition, or 126 K (24%; +37 K) with graphite, against 86 K. Temperatures outside 50 to 650 °C count as those ends, and without graphite 9 of the 15 precursors didn't decompose below 650 °C. Most of the processes that grew the metal burn the ligands of Ru, Rh or Ir, and none confirms the model's growth from a chloride, or of a silicide or an aluminide.", "The model also missed our pass mark on published processes for Co, Cu, Ni, Pt, W and four nitrides, with no silicide or aluminide among them. They were listed beforehand, but the model was then changed after runs on closely related cycles, and a few weren't calculated. In rev-vdW-DF2 it grew the metal in 13 of 15 that did (7 if every adsorbate crowds every other, and 4 in RPBE), though two of those were only a Cu precursor's own decomposition. The count stayed at 13 until more of nitrogen's steps were added, which made it 14, but that came after these results had been seen, so the gain is no test. It grew the metal in just 2 of 12 more that had been set aside as poorer tests. It grew a conducting nitride in 2 of 10 that did, and only from 450 °C. Of 28 that gave an oxide, another nitride or nothing, it wrongly grew the conductor in 11 (4 with that crowding), and nothing in 14. With O₂ or O₃ as the only co-reactant, all 12 processes of Co, Cu, Ni and W really gave oxides, but it gave the metal in 7. It was off by a mean 122 K (23% of the absolute temperature; +89 K with its sign) in 11 lowest reported temperatures of growth, most of all on the nitrides, against 79 K for guessing their median. In 11 temperatures of decomposition, many only bounds and none on Cu or Ni, it was off by 264 K (51%; +264 K), or 135 K (26%; +84 K) with graphite, against 66 K. Those figures count as 650 °C the 2 that didn't grow below that, and the 7 that didn't decompose (1 with graphite).", "Against the tabulated enthalpies of 26 whole reactions of 12 precursors (halides, carbonyls and RuO₄), for each molecule of precursor, the mean absolute error was 1.57 eV (47% of the mean size) in rev-vdW-DF2, 1.59 (47%) in r²SCAN+rVV10, 1.94 (57%) in optB88-vdW and 1.76 (52%) in RPBE. Every one was too far uphill in every method, so the methods' spread doesn't show this error. VASP repeated three of them in all but RPBE, and was a further 0.05 to 0.36 eV uphill (2% to 13% of the error). In rev-vdW-DF2, 93 differences between them of over 0.3 eV (5.1 on average) were 15% off, and 95% had the right sign. So rev-vdW-DF2 missed our pass mark (0.5 eV and 15%). For 3 that burn two precursors' ligands, the mean absolute error was 5.53 eV (8.9% of the mean size) in rev-vdW-DF2, 4.46 (7.1%) in r²SCAN+rVV10, 5.67 (9.1%) in optB88-vdW and 4.88 (7.8%) in RPBE. So rev-vdW-DF2 missed our pass mark (the same).", "Against 15 barriers of small molecules on Ru, Rh, Ir and NiAl, derived from measurements (three are those of functionals that match molecular beams, one of them RPBE), the mean absolute error was 0.41 eV (46% of the mean size) in rev-vdW-DF2, 0.50 (55%) in r²SCAN+rVV10, 0.35 (39%) in optB88-vdW and 0.16 (18%) in RPBE. On average rev-vdW-DF2 put the 7 from the gas 0.56 eV (77%) too low, the 5 splittings on the surface 0.29 eV (31%) too low and the 3 recombinations 0.28 eV (22%) too high. In rev-vdW-DF2, 29 differences between them of over 0.2 eV (0.87 on average) were 58% off, and 86% had the right sign. So rev-vdW-DF2 missed our pass mark (0.2 eV and 25%, with differences under 50% off and 85% right in sign). RPBE met it. Trends between faces are barely tested. No measured case had a halogen, a precursor or a large ligand, or was on Mo or a silicide.", "Against 9 binding energies of H, O and small molecules on Ru, Rh and Ir, derived from measurements, the mean absolute error was 0.33 eV (29% of the mean size) in rev-vdW-DF2, 0.49 (43%) in r²SCAN+rVV10, 0.33 (29%) in optB88-vdW and 0.29 (25%) in RPBE. In rev-vdW-DF2, all of them were too strong. RPBE's error is mostly that of NH₃ and two alkanes, which it binds too weakly or not at all. In rev-vdW-DF2, 7 differences between them of over 0.2 eV (0.61 on average) were 25% off, and 100% had the right sign. So rev-vdW-DF2 missed our pass mark (0.2 eV and 25%, with differences under 50% off and 85% right in sign). Trends between faces are barely tested. No measured case had a halogen, a precursor or a large ligand, or was on Mo or a compound."], "this_network": {"fragments": 103, "steps": {"with a saddle": 141, "with no saddle on their lowest proposed path": 3, "with an estimated top": 2, "dropped, since a fragment of theirs falls apart by itself": 1}, "layers": 24}, "how_steps_are_given": "Each functional's list is the reaction energy and the barrier (electronic, in eV), and log10 of the rate constant per second at 200, 300 and 400 °C. All are for the bare face, and count from reactants that lie apart, so crowding changes them. A rate is the constant times each reactant's coverage, and a landing's is for one site at its dose's pressure. The bonds and the prefactor are rev-vdW-DF2's, and the prefactor goes with the electronic barrier at 300 °C. The lists of fastest steps rank only scissions, chosen transfers and desorption, and not additions or most other reverse steps, which may be faster.", "cycle": {"simulation": "rev-vdW-DF2's at 375 °C", "outcome": "self-limited growth, with solid SiO2 favoured", "its last cycle's balance for each Ni atom, to two figures, without traces but with side reactions, which an endless supply of gas can make huge": "NiCp(NO)(g) + 0.47 Si2Cl6(g) + 4.4 H2(g) → 0.033 Ni3Si2(s) + 0.021 Ni2Si(s) + 0.85 NiSi(s) + CpH(g) + 2.8 HCl(g) + NH3(g) + H2O(g)", "route": "One closed route along that cycle's net flows, for one unit of NiSi. Others run beside it, so its net reaction needn't be the balance.", "net": {"reaction": "NiCp(NO)(g) + 1/2 Si2Cl6(g) + 9/2 H2(g) → NiSi(s) + CpH(g) + 3 HCl(g) + NH3(g) + H2O(g)", "electronic energy, and free energy at 200, 300 and 400 °C with each gas at 1 bar, in eV": {"rev-vdW-DF2": [-2.03, -1.87, -1.94, -2.0], "r²SCAN+rVV10": [-2.32, -2.16, -2.23, -2.29], "optB88-vdW": [-1.73, -1.57, -1.64, -1.7], "RPBE": [-2.03, -1.87, -1.94, -2.0]}, "agreement": "The functionals agree on the sign at 300 °C, where they differ by up to 0.59 eV, or 30% of its mean size.", "by_other_methods": {"about": "Enthalpy at 298 K, partly from measurement. The gases and the solid's free atoms are in each method, in Gaussians, with rev-vdW-DF2's vibrations. The atoms condense by their elements' measured enthalpies of sublimation (CRC Handbook, 2000), and a compound forms from its elements in rev-vdW-DF2. It has no spin–orbit coupling, whose lowering of a heavy atom would put deposition further downhill. No rate or simulation uses it. Against the tabulated enthalpies of 12 reductions of gaseous halides and oxides by H₂, the mean absolute error was 0.46 eV (20% of the mean size) in ωB97M-V, 0.55 (23%) in ωB97M(2) and 0.35 (15%) in CCSD(T). So ωB97M-V missed our pass mark (0.5 eV and 15%). On the 26 reactions by which the slabs' methods were checked, the mean absolute error was 0.72 eV (21% of the mean size) in ωB97M-V, 0.85 (25%) in ωB97M(2) and 0.32 (9.4%) in CCSD(T). On the 3 that burn ligands, the mean absolute error was 1.68 eV (2.7% of the mean size) in ωB97M-V, 1.68 (2.7%) in ωB97M(2) and 0.32 (2.1%) in CCSD(T) (on the 1 that gave a value). No scored case had Rh or Ir. The double hybrid ωB97M(2) can break down on Ni and Co complexes: it gives 4.0 eV for Ni(CO)4 → Ni + 4 CO, over twice CCSD(T)'s 1.9. No scored case had Co.", "enthalpy_at_25_°C_eV": {"CCSD(T)": -2.12, "ωB97M-V": -3.42, "ωB97M(2)": -1.59}}}, "doses": [{"dose": "NiCp(NO)", "sum": "NiCp(NO)(g) + 2 Si* → NiSi(s) + cyclo[CH(Si)CHCHCHCH]* + N* + O*", "steps": [{"step": "NiCp(NO)(g) → NiCp(NO)*", "rev-vdW-DF2": [-2.83, 0.0, 3.8, 3.8, 3.7], "r²SCAN+rVV10": [-3.32, 0.0, 3.8, 3.8, 3.7], "optB88-vdW": [-2.93, 0.0, 3.8, 3.8, 3.7], "RPBE": [-1.33, 0.0, 3.8, 3.8, 3.7]}, {"step": "NiCp(NO)* → Ni(Cp)* + NO*", "rev-vdW-DF2": [-0.76, 0.29, 9.9, 10.5, 10.8], "r²SCAN+rVV10": [-0.9, 0.28, 10.0, 10.5, 10.8], "optB88-vdW": [-0.61, 0.28, 10.0, 10.5, 10.9], "RPBE": [-0.42, 0.3, 9.8, 10.4, 10.7], "bonds_at_the_saddle": "Ni–N 2.35 Å", "log10_prefactor": 13.0}, {"step": "Ni(Cp)* → Ni* + (Cp)*", "rev-vdW-DF2": [-0.24, 0.73, 5.4, 6.7, 7.6], "r²SCAN+rVV10": [-0.34, 0.82, 4.5, 5.9, 6.9], "optB88-vdW": [-0.26, 0.71, 5.7, 6.9, 7.8], "RPBE": [-0.2, 0.81, 4.6, 6.0, 7.0], "bonds_at_the_saddle": "Ni–C 2.64 Å", "log10_prefactor": 13.1}, {"step": "(Cp)* + Si* → cyclo[CH(Si)CHCHCHCH]*", "rev-vdW-DF2": [0.33, 0.81, 5.3, 6.8, 7.8], "r²SCAN+rVV10": [0.38, 0.97, 3.5, 5.3, 6.6], "optB88-vdW": [0.29, 0.75, 5.9, 7.3, 8.3], "RPBE": [0.43, 0.81, 5.2, 6.7, 7.8], "bonds_at_the_saddle": "Si–C 2.58 Å", "log10_prefactor": 13.9}, {"step": "NO* → N* + O*", "rev-vdW-DF2": [-3.03, 0.23, 11.2, 11.6, 11.9], "r²SCAN+rVV10": [-3.25, 0.24, 11.1, 11.5, 11.8], "optB88-vdW": [-3.1, 0.21, 11.4, 11.7, 12.0], "RPBE": [-2.95, 0.21, 11.4, 11.8, 12.0], "bonds_at_the_saddle": "N–O 1.83 Å", "log10_prefactor": 13.6}, {"step": "Ni* → Ni(s)", "reaction_energy_eV": {"rev-vdW-DF2": 0.43, "r²SCAN+rVV10": 0.46, "optB88-vdW": 0.39, "RPBE": 0.47}}, {"step": "Ni(s) + Si* → NiSi(s)", "reaction_energy_eV": {"rev-vdW-DF2": -0.71, "r²SCAN+rVV10": -0.65, "optB88-vdW": -0.7, "RPBE": -0.67}}]}, {"dose": "Si2Cl6", "sum": "1/2 Si2Cl6(g) + 2 Si* → 3 SiCl*", "steps": [{"step": "Si2Cl6(g) → Si2Cl6*", "times": "1/2", "rev-vdW-DF2": [-0.54, 0.0, 4.7, 4.7, 4.5], "r²SCAN+rVV10": [-0.64, 0.0, 4.7, 4.7, 4.6], "optB88-vdW": [-0.71, 0.0, 4.7, 4.7, 4.6], "RPBE": [0.53, 0.53, -5.6, -4.4, -3.5]}, {"step": "Si2Cl6* → 2 SiCl3*", "times": "1/2", "note": "Its top is the highest of several saddles.", "rev-vdW-DF2": [-1.65, 0.27, 9.5, 10.0, 10.3], "r²SCAN+rVV10": [-1.9, 0.24, 9.8, 10.2, 10.5], "optB88-vdW": [-1.55, 0.35, 8.6, 9.3, 9.7], "RPBE": [-1.12, 0.84, 3.4, 5.0, 6.1], "bonds_at_the_saddle": "Si–Si 2.36 Å", "log10_prefactor": 12.4}, {"step": "SiCl3* → SiCl2* + Cl*", "rev-vdW-DF2": [-0.71, 0.1, 11.0, 11.2, 11.3], "r²SCAN+rVV10": [-0.87, 0.12, 10.9, 11.1, 11.2], "optB88-vdW": [-0.66, 0.17, 10.3, 10.6, 10.8], "RPBE": [-0.67, 0.31, 8.8, 9.4, 9.8], "bonds_at_the_saddle": "Si–Cl 2.67 Å", "log10_prefactor": 12.1}, {"step": "SiCl2* → SiCl* + Cl*", "rev-vdW-DF2": [-0.34, 0.41, 8.3, 9.1, 9.6], "r²SCAN+rVV10": [-0.32, 0.52, 7.1, 8.1, 8.8], "optB88-vdW": [-0.3, 0.41, 8.3, 9.1, 9.6], "RPBE": [-0.4, 0.43, 8.1, 8.9, 9.4], "bonds_at_the_saddle": "Si–Cl 2.30 Å", "log10_prefactor": 12.7}, {"step": "Cl* + Si* → SiCl*", "times": "2", "rev-vdW-DF2": [-0.02, 0.46, 7.5, 8.4, 9.0], "r²SCAN+rVV10": [0.08, 0.62, 5.8, 7.0, 7.8], "optB88-vdW": [-0.05, 0.42, 7.9, 8.7, 9.3], "RPBE": [-0.17, 0.45, 7.6, 8.5, 9.1], "bonds_at_the_saddle": "Si–Cl 2.17 Å", "log10_prefactor": 12.4}]}, {"dose": "H2", "sum": "cyclo[CH(Si)CHCHCHCH]* + 9/2 H2(g) + 3 SiCl* + N* + O* → CpH(g) + 3 HCl(g) + NH3(g) + H2O(g) + 4 Si*", "steps": [{"step": "cyclo[CH(Si)CHCHCHCH]* → (Cp)* + Si*", "rev-vdW-DF2": [-0.33, 0.47, 8.8, 9.7, 10.3], "r²SCAN+rVV10": [-0.38, 0.6, 7.5, 8.6, 9.4], "optB88-vdW": [-0.29, 0.46, 9.0, 9.9, 10.4], "RPBE": [-0.43, 0.39, 9.8, 10.5, 11.0], "bonds_at_the_saddle": "Si–C 2.58 Å", "log10_prefactor": 13.9}, {"step": "H2(g) → H2*", "times": "9/2", "rev-vdW-DF2": [-0.1, 0.0, 4.6, 4.6, 4.6], "r²SCAN+rVV10": [-0.2, 0.0, 5.6, 5.4, 5.3], "optB88-vdW": [-0.05, 0.0, 4.1, 4.2, 4.3], "RPBE": [0.11, 0.11, 2.4, 2.8, 3.1]}, {"step": "H2* → 2 H*", "times": "9/2", "rev-vdW-DF2": [-0.8, 0.35, 9.9, 10.4, 10.8], "r²SCAN+rVV10": [-1.01, 0.33, 10.0, 10.5, 10.8], "optB88-vdW": [-0.84, 0.4, 9.4, 10.0, 10.4], "RPBE": [-0.77, 0.39, 9.4, 10.0, 10.4], "bonds_at_the_saddle": "H–H 1.38 Å", "log10_prefactor": 13.5}, {"step": "(Cp)* + H* → CpH*", "rev-vdW-DF2": [-0.05, 0.89, 4.3, 6.0, 7.1], "r²SCAN+rVV10": [0.06, 1.03, 2.9, 4.8, 6.1], "optB88-vdW": [-0.06, 0.88, 4.4, 6.0, 7.2], "RPBE": [-0.05, 0.88, 4.5, 6.1, 7.2], "bonds_at_the_saddle": "C–H 1.70 Å", "log10_prefactor": 13.8}, {"step": "CpH* → CpH(g)", "rev-vdW-DF2": [2.32, 2.32, -5.2, -1.1, 1.8], "r²SCAN+rVV10": [2.72, 2.72, -9.6, -4.6, -1.2], "optB88-vdW": [2.23, 2.23, -4.3, -0.3, 2.5], "RPBE": [1.05, 1.05, 8.3, 10.1, 11.4], "log10_prefactor": 19.3}, {"step": "SiCl* + H* → HCl* + Si*", "times": "3", "note": "Its top isn't a converged saddle, but is held where a learned potential's was.", "rev-vdW-DF2": [1.57, 1.57, -2.2, 0.8, 2.8], "r²SCAN+rVV10": [1.74, 1.74, -4.0, -0.7, 1.6], "optB88-vdW": [1.63, 1.63, -2.9, 0.1, 2.1], "RPBE": [1.62, 1.62, -3.4, -0.5, 1.6], "log10_prefactor": 14.6}, {"step": "HCl* → HCl(g)", "times": "3", "rev-vdW-DF2": [0.23, 0.23, 11.7, 12.0, 12.2], "r²SCAN+rVV10": [0.28, 0.28, 11.2, 11.6, 11.8], "optB88-vdW": [0.26, 0.26, 11.5, 11.8, 12.1], "RPBE": [-0.13, 0.0, 13.0, 13.1, 13.1], "log10_prefactor": 14.1}, {"step": "H* + N* → NH*", "rev-vdW-DF2": [-0.16, 1.19, 0.9, 3.1, 4.6], "r²SCAN+rVV10": [-0.1, 1.38, -1.1, 1.4, 3.2], "optB88-vdW": [-0.13, 1.26, 0.2, 2.5, 4.1], "RPBE": [-0.25, 1.2, 0.8, 3.0, 4.5], "bonds_at_the_saddle": "N–H 1.53 Å", "log10_prefactor": 13.6}, {"step": "NH* + H* → NH2*", "rev-vdW-DF2": [0.29, 1.36, -0.4, 2.0, 3.7], "r²SCAN+rVV10": [0.41, 1.58, -2.8, 0.0, 2.0], "optB88-vdW": [0.33, 1.42, -1.1, 1.4, 3.2], "RPBE": [0.21, 1.35, -0.4, 2.0, 3.7], "bonds_at_the_saddle": "N–H 1.54 Å", "log10_prefactor": 13.9}, {"step": "NH2* + H* → NH3*", "rev-vdW-DF2": [0.31, 0.93, 3.9, 5.5, 6.7], "r²SCAN+rVV10": [0.4, 1.02, 2.9, 4.7, 6.0], "optB88-vdW": [0.36, 0.97, 3.4, 5.2, 6.4], "RPBE": [0.22, 0.87, 4.5, 6.1, 7.1], "bonds_at_the_saddle": "N–H 1.46 Å", "log10_prefactor": 13.7}, {"step": "NH3* → NH3(g)", "rev-vdW-DF2": [1.11, 1.11, 5.1, 7.0, 8.2], "r²SCAN+rVV10": [1.31, 1.31, 3.0, 5.2, 6.8], "optB88-vdW": [1.07, 1.07, 5.5, 7.3, 8.5], "RPBE": [0.6, 0.6, 10.5, 11.4, 12.1], "log10_prefactor": 16.7}, {"step": "H* + O* → OH*", "rev-vdW-DF2": [0.49, 1.49, -1.9, 0.8, 2.6], "r²SCAN+rVV10": [0.55, 1.73, -4.4, -1.3, 0.9], "optB88-vdW": [0.56, 1.6, -3.0, -0.1, 1.9], "RPBE": [0.38, 1.53, -2.3, 0.5, 2.4], "bonds_at_the_saddle": "O–H 1.37 Å", "log10_prefactor": 13.9}, {"step": "OH* + H* → H2O*", "rev-vdW-DF2": [1.04, 1.2, 0.4, 2.6, 4.1], "r²SCAN+rVV10": [1.22, 1.34, -1.1, 1.3, 3.0], "optB88-vdW": [1.13, 1.28, -0.4, 1.9, 3.5], "RPBE": [1.02, 1.21, 0.3, 2.4, 4.0], "bonds_at_the_saddle": "O–H 1.23 Å", "log10_prefactor": 13.1}, {"step": "H2O* → H2O(g)", "rev-vdW-DF2": [0.6, 0.6, 9.9, 10.9, 11.6], "r²SCAN+rVV10": [0.77, 0.77, 8.1, 9.4, 10.3], "optB88-vdW": [0.57, 0.57, 10.3, 11.2, 11.8], "RPBE": [0.15, 0.15, 13.0, 13.1, 13.1], "log10_prefactor": 16.2}]}]}, "competing_reactions": {"fastest_steps_of_each_reactant_and_ligand": {"NiCp(NO)*": [{"step": "NiCp(NO)* → Ni(Cp)* + NO*", "values": "as above"}, {"step": "NiCp(NO)* → Ni(NO)* + (Cp)*", "note": "Its lowest proposed path only rose, with no saddle, so the barrier is a lower bound for that path.", "rev-vdW-DF2": [-0.49, 0.84, 4.6, 6.1, 7.1], "r²SCAN+rVV10": [-0.68, 0.97, 3.1, 4.9, 6.1], "optB88-vdW": [-0.34, 0.82, 4.8, 6.2, 7.3], "RPBE": [-0.19, 0.96, 3.3, 5.0, 6.2], "log10_prefactor": 13.4}, {"step": "NiCp(NO)* → Ni(cyclo[CCHCHCHCH])(NO)* + H*", "rev-vdW-DF2": [-0.12, 1.38, -0.3, 1.9, 3.5], "r²SCAN+rVV10": [-0.29, 1.4, -0.6, 1.7, 3.3], "optB88-vdW": [-0.07, 1.45, -1.1, 1.3, 3.0], "RPBE": [0.33, 1.6, -2.7, -0.1, 1.8], "bonds_at_the_saddle": "C–H 1.52 Å", "log10_prefactor": 14.1}, {"step": "NiCp(NO)* → NiCp(NO)(g)", "rev-vdW-DF2": [2.83, 2.83, -12.3, -7.1, -3.5], "r²SCAN+rVV10": [3.32, 3.32, -17.5, -11.4, -7.2], "optB88-vdW": [2.93, 2.93, -13.3, -8.0, -4.3], "RPBE": [1.33, 1.33, 3.8, 6.1, 7.8], "log10_prefactor": 17.8}], "Si2Cl6*": [{"step": "Si2Cl6* → Si2Cl6(g)", "rev-vdW-DF2": [0.54, 0.54, 11.9, 12.7, 13.1], "r²SCAN+rVV10": [0.64, 0.64, 10.8, 11.8, 12.5], "optB88-vdW": [0.71, 0.71, 10.1, 11.2, 12.0], "RPBE": [-0.53, 0.0, 13.0, 13.1, 13.1], "log10_prefactor": 17.5}, {"step": "Si2Cl6* → 2 SiCl3*", "values": "as above"}, {"step": "Si2Cl6* → SiCl2SiCl3* + Cl*", "note": "Its top is the highest of several saddles.", "rev-vdW-DF2": [-1.47, 0.27, 9.5, 10.0, 10.3], "r²SCAN+rVV10": [-1.72, 0.25, 9.7, 10.2, 10.5], "optB88-vdW": [-1.34, 0.35, 8.6, 9.3, 9.7], "RPBE": [-0.75, 0.83, 3.5, 5.1, 6.1], "bonds_at_the_saddle": "Si–Cl 2.12 Å", "log10_prefactor": 12.4}], "H2*": [{"step": "H2* → H2(g)", "rev-vdW-DF2": [0.1, 0.1, 13.0, 13.1, 13.1], "r²SCAN+rVV10": [0.2, 0.2, 13.0, 13.1, 13.1], "optB88-vdW": [0.05, 0.05, 13.0, 13.1, 13.1], "RPBE": [-0.11, 0.0, 13.0, 13.1, 13.1], "log10_prefactor": 13.9}, {"step": "H2* → 2 H*", "values": "as above"}], "(Cp)*": [{"step": "(Cp)* → CHCHCHCHCH*", "rev-vdW-DF2": [0.39, 1.22, 0.6, 2.7, 4.3], "r²SCAN+rVV10": [0.46, 1.29, -0.2, 2.1, 3.8], "optB88-vdW": [0.3, 1.26, 0.2, 2.4, 4.0], "RPBE": [0.48, 1.32, -0.5, 1.9, 3.6], "bonds_at_the_saddle": "C–C 2.10 Å", "log10_prefactor": 13.5}, {"step": "(Cp)* → cyclo[CCHCHCHCH]* + H*", "rev-vdW-DF2": [0.31, 1.56, -0.6, 2.1, 3.9], "r²SCAN+rVV10": [0.28, 1.74, -2.5, 0.5, 2.6], "optB88-vdW": [0.25, 1.51, 0.0, 2.5, 4.3], "RPBE": [0.3, 1.42, 0.9, 3.3, 5.0], "bonds_at_the_saddle": "C–H 1.56 Å", "log10_prefactor": 15.8}], "NO*": [{"step": "NO* → N* + O*", "values": "as above"}, {"step": "NO* → NO(g)", "rev-vdW-DF2": [2.61, 2.61, -10.2, -5.4, -2.1], "r²SCAN+rVV10": [2.76, 2.76, -11.7, -6.7, -3.2], "optB88-vdW": [2.64, 2.64, -10.5, -5.7, -2.3], "RPBE": [1.82, 1.82, -1.7, 1.6, 3.8], "log10_prefactor": 17.5}]}, "the_precursor_alone": {"about": "One dose and purge of the precursor on the clean face at 400 °C, in rev-vdW-DF2's simulation.", "gases_given_off_less_taken_up_per_nm2": {"NiCp(NO)(g)": -3.7, "CpH(g)": 0.57, "C2H2(g)": 0.13, "CH2CHCCH(g)": 0.064, "H2(g)": 0.014, "CO(g)": 0.0072}, "left_on_each_nm2": {"N*": 3.7, "O*": 3.7, "cyclo[CH(Si)CHCHCHCH]*": 2.6, "Ni*": 1.5, "CHCHCHC*": 0.44, "C2*": 0.05}, "one_of_its_routes": "2 NiSi(s) + NiCp(NO)(g) → Ni2Si(s) + Ni* + cyclo[CH(Si)CHCHCHCH]* + N* + O*", "steps": [{"step": "NiCp(NO)(g) → NiCp(NO)*", "values": "as above"}, {"step": "NiCp(NO)* → Ni(Cp)* + NO*", "values": "as above"}, {"step": "Ni(Cp)* → Ni* + (Cp)*", "values": "as above"}, {"step": "NO* → N* + O*", "values": "as above"}, {"step": "2 NiSi(s) → Ni2Si(s) + Si*", "reaction_energy_eV": {"rev-vdW-DF2": 0.1, "r²SCAN+rVV10": 0.01, "optB88-vdW": 0.14, "RPBE": 0.05}}, {"step": "(Cp)* + Si* → cyclo[CH(Si)CHCHCHCH]*", "values": "as above"}]}, "by_thermodynamics": {"about": "Each reactant's most favourable overall reaction by itself or with the film, whatever its rate, among the calculated solids and this network's gases, by rev-vdW-DF2's free energy at 300 °C.", "NiCp(NO)": {"reaction": "27/2 NiSi(s) + NiCp(NO)(g) → 29/4 Ni2Si(s) + 1/4 Si3N4(s) + 1/2 SiO2(s) + 5 SiC(s) + 5/2 H2(g)", "electronic energy, and free energy at 200, 300 and 400 °C with each gas at 1 bar, in eV": {"rev-vdW-DF2": [-8.32, -9.11, -9.18, -9.25], "r²SCAN+rVV10": [-9.8, -10.59, -10.66, -10.72], "optB88-vdW": [-8.98, -9.77, -9.84, -9.9], "RPBE": [-5.87, -6.66, -6.74, -6.8]}, "agreement": "The functionals agree on the sign at 300 °C, where they differ by up to 3.92 eV, or 43% of its mean size."}, "Si2Cl6": {"reaction": "1/2 NiSi(s) + Si2Cl6(g) → 1/2 NiSi2(s) + 3/2 SiCl4(g)", "electronic energy, and free energy at 200, 300 and 400 °C with each gas at 1 bar, in eV": {"rev-vdW-DF2": [-0.1, -0.37, -0.42, -0.46], "r²SCAN+rVV10": [-0.21, -0.48, -0.53, -0.57], "optB88-vdW": [-0.01, -0.28, -0.33, -0.38], "RPBE": [-0.12, -0.39, -0.44, -0.49]}, "agreement": "The functionals agree on the sign at 300 °C, where they differ by up to 0.20 eV, or 47% of its mean size."}, "H2": "none"}, "decomposition_in_the_gas": {"method": "Single points in Gaussian bases in our DFT code, on PBE0-D3(BJ) structures, for the single steps that a search with the learned potential OrbMol-v2 found likeliest. Saddles have transition-state theory's rates, and bonds that break without one a ceiling, from rejoining at every collision. The rates are for 10 Pa of the vapour in 100 Pa of N2, and are forward ones alone, so less is lost where the products rejoin. Surfaces, chains and routes of several steps aren't counted, and can be far faster. Against 5 measured rates of silanes' and aluminium alkyls' eliminations at high pressure, the rates were off by a mean factor of 18.1 in ωB97M-V, 19.8 in PBE0-D3(BJ) and 86.0 in r²SCAN-D4. As free-energy barriers, in ωB97M-V, 8 differences between them of over 0.2 eV (0.68 on average) were 29% off, and 100% had the right sign. So ωB97M-V missed our pass mark (tenfold, with differences under 50% off and 85% right in sign). No transition metal's rate was checked, nor the slowing at low pressure. These rates aren't in the simulation.", "NiCp(NO)": {"fastest_at_400_°C": "NiCp(NO) → NiCp + NO", "doubts": ["Some of these results are doubtful; see the notes after them."], "log10 of a ceiling on the calculated channels' forward rate per second at 200, 300 and 400 °C": {"ωB97M-V": [-5.5, -1.3, 1.3], "PBE0-D3(BJ)": [-10.2, -5.0, -1.4], "r²SCAN-D4": [-22.2, -14.8, -9.7], "ωB97M(2)": [-17.9, -11.3, -6.7], "CCSD(T)": [-17.3, -10.8, -6.3]}, "notes_on_the_results": {"doubts": ["ωB97M-V's energy of NiCp(NO) → NiCp + NO is 108 kJ/mol below CCSD(T)'s 351 (both electronic), so the main value is unsure."]}}, "Si2Cl6": {"fastest_at_400_°C": "Si2Cl6 → SiCl4 + SiCl2", "log10 of the calculated channels' forward rate per second at 200, 300 and 400 °C": {"ωB97M-V": [-7.2, -3.5, -1.0], "PBE0-D3(BJ)": [-7.7, -3.9, -1.3], "r²SCAN-D4": [-7.7, -4.0, -1.3], "ωB97M(2)": [-8.3, -4.4, -1.7], "CCSD(T)": [-8.8, -4.8, -2.1]}}, "H2": {"fastest_at_400_°C": "H2 → 2 H", "log10 of a ceiling on the calculated channels' forward rate per second at 200, 300 and 400 °C": {"ωB97M-V": [-39.8, -31.6, -25.8], "PBE0-D3(BJ)": [-38.0, -30.1, -24.5], "r²SCAN-D4": [-39.4, -31.3, -25.6], "ωB97M(2)": [-39.8, -31.6, -25.8], "CCSD(T)": [-40.2, -31.9, -26.1]}}}}, "simulated_growth": {"about": "Simulated every 25 °C. Growth is the metal's atoms a nm² in the last cycle, and counts from 0.15. It's unlimited, as in chemical vapour deposition, if it's over 30 or if a dose of the precursor by itself still deposits over a quarter as much after 200 to 1,900 s of it, on the shared steps, which lack any traps or routes that this cycle's add. That deposit may then still be changing, by tenfold or more. What one reactant deposits otherwise is named at about that share, and etching is a net loss of the metal. Such rates assume an endless supply of gas. Self-limited growth needn't be saturated, since the cycle may clear the residues that stop a reactant by itself. A window is where growth is self-limited, the metal's share of the deposit is within 9 at.% of the film's, the precursor doesn't go on depositing with its residues, and no foreign solid is named. One is named only if it's favoured at the end of every dose (in unlimited growth, of the precursor's), among the elements and the incomplete set of compounds, nearly all binary, that were calculated. The face also has to hold over one atom a nm² of each of its foreign elements, even if only in whole ligands, so a solid may be favoured within a window too. Of several, the one that gains most for each of its atoms is named, though another may be more stable. All four functionals put every checked deposition from a halide, a carbonyl or RuO4 too far uphill, by about half of its enthalpy's mean size, so a lack of growth, or etching, may be false even where they agree.", "doubt": "Any metal from the precursor by itself grows at this compound face's rates, though it would soon cover the face, so such growth may be false. The precursor's carbon has no sink in the model's main runs, so any that stays shuts the face, and limits the growth by assumption. A lack of deposition by the precursor alone, or a window's upper end, is therefore no sign that it's stable. In the other limit, if its carbon can also become graphite with no barrier, which may be too easy, the precursor alone still stops up to 650 °C in rev-vdW-DF2. Other residues, or fragments that don't reach bare C, can still shut the face, so that is no sign of stability either. Near or below the simulated amounts of O*, DFT's layers rebuild the face or react, so their saturation is unsure, and a real face may go on reacting.", "rev-vdW-DF2": {"outcomes": {"50 to 150 °C": "no growth of NiSi, with solid Si3N4 favoured", "175 to 325 °C": "no growth of NiSi, with solid SiO2 favoured", "350 to 450 °C": "self-limited growth, with solid SiO2 favoured", "475 °C": "self-limited growth, off the film's composition, with solid SiO2 favoured", "500 to 525 °C": "self-limited growth, off the film's composition, with solid Si3N4 favoured", "550 °C": "self-limited growth, off the film's composition; a dose converts or removes nearly all of the main solid within reach, so the amounts may depend on that assumed depth", "575 to 600 °C": "self-limited growth, off the film's composition", "625 to 650 °C": "unlimited growth, off the film's composition, with solid Si3N4 favoured"}, "°C": [100, 150, 200, 250, 300, 350, 400], "Ni in a cycle": [0, 0.022, 0, 0.0073, 0.04, 0.19, 0.6], "Si in a cycle": [0, 0.011, 0, 0.011, 0.04, 0.18, 0.54], "Ni from the precursor alone, with no sink for its carbon": [0, 0, 0, 0, 0, 0, 0], "Ni from the precursor alone, if its residues can form solids, and its carbon graphite, with no barrier": [0, 0, 0, 0, 0, 0, 0], "still_changing_in_the_last_cycle": "150 to 275 °C", "earlier_cycles_that_did_grow_where_the_last_doesn't,_if_ten_or_more": {"200 °C": 16, "225 °C": 13, "250 °C": 12, "275 °C": 11, "300 °C": 12, "325 °C": 13}, "C left in broken ligands by its first dose": [13, 13, 15, 16, 15, 15, 15], "at_325_°C_where_the_cycles_give_no_growth": {"left_on_each_nm2": {"O*": 10, "Si*": 6.9, "SiCl*": 0.074}, "most_limiting_step": "OH* + H* → H2O*, in the dose and purge of H2. Its barrier on the bare face is 1.20 eV. Made ten times faster both ways, it raises the growth a few cycles later from 0.091 to 0.16, the most of 21 tried that pile up no residue. Over the last 20 of 200 more cycles the mean growth is 0.17 with that haste, and 0.091 without."}}, "r²SCAN+rVV10": {"outcomes": {"50 to 200 °C": "no growth of NiSi, with solid Si3N4 favoured", "225 to 400 °C": "no growth of NiSi, with solid SiO2 favoured", "425 to 500 °C": "self-limited growth, with solid SiO2 favoured", "525 to 550 °C": "self-limited growth, off the film's composition, with solid SiO2 favoured", "575 °C": "self-limited growth, off the film's composition", "600 °C": "self-limited growth, off the film's composition; a dose converts or removes nearly all of the main solid within reach, so the amounts may depend on that assumed depth", "625 to 650 °C": "self-limited growth, off the film's composition"}, "°C": [100, 150, 200, 250, 300, 350, 400], "Ni in a cycle": [0, 0, 0.022, 0, 0.041, 0.045, 0.096], "Si in a cycle": [0, 0, 0.01, 0, 0.046, 0.048, 0.099], "Ni from the precursor alone, with no sink for its carbon": [0, 0, 0, 0, 0, 0, 0], "Ni from the precursor alone, if its residues can form solids, and its carbon graphite, with no barrier": [0, 0, 0, 0, 0, 0, 0], "still_changing_in_the_last_cycle": "200 to 300 °C", "earlier_cycles_that_did_grow_where_the_last_doesn't,_if_ten_or_more": {"225 °C": 13, "250 °C": 10, "300 °C": 10, "325 °C": 12, "350 °C": 13, "375 °C": 12, "400 °C": 11}, "C left in broken ligands by its first dose": [13, 13, 13, 15, 15, 15, 15], "at_400_°C_where_the_cycles_give_no_growth": {"left_on_each_nm2": {"O*": 10, "Si*": 7.0}, "most_limiting_step": "H2O* → H2O(g), in the dose and purge of H2. Its barrier on the bare face is 0.77 eV. Made ten times faster both ways, it raises the growth a few cycles later from 0.096 to 0.52, the most of 16 tried that pile up no residue. Over the last 20 of 200 more cycles the mean growth is 0.54 with that haste, and 0.096 without."}}, "optB88-vdW": {"outcomes": {"50 to 200 °C": "no growth of NiSi, with solid Si3N4 favoured", "225 to 450 °C": "no growth of NiSi, with solid SiO2 favoured", "475 °C": "self-limited growth, off the film's composition, with solid SiO2 favoured", "500 to 575 °C": "self-limited growth, off the film's composition, with solid Si3N4 favoured", "600 to 650 °C": "unlimited growth, off the film's composition, with solid Si3N4 favoured"}, "°C": [100, 150, 200, 250, 300, 350, 400], "Ni in a cycle": [0, 0, 0.022, 0.016, 0, 0.006, 0.031], "Si in a cycle": [0, 0, 0.011, 0.039, 0, 0.0061, 0.031], "Ni from the precursor alone, with no sink for its carbon": [0, 0, 0, 0, 0, 0, 0], "Ni from the precursor alone, if its residues can form solids, and its carbon graphite, with no barrier": [0, 0, 0, 0, 0, 0, 0], "still_changing_in_the_last_cycle": "225 to 325 and 400 °C", "earlier_cycles_that_did_grow_where_the_last_doesn't,_if_ten_or_more": {"275 °C": 10, "300 °C": 17, "325 °C": 17, "350 °C": 19, "375 °C": 19, "400 °C": 20}, "C left in broken ligands by its first dose": [13, 14, 16, 16, 15, 15, 15], "at_400_°C_where_the_cycles_give_no_growth": {"left_on_each_nm2": {"O*": 10, "Si*": 7.1, "N*": 0.07}, "most_limiting_step": "OH* + H* → H2O*, in the dose and purge of H2. Its barrier on the bare face is 1.28 eV. Made ten times faster both ways, it raises the growth a few cycles later from 0.031 to 0.1, the most of 18 tried that pile up no residue. Over the last 20 of 200 more cycles the mean growth is 0.14 with that haste, and 0.03 without."}}, "RPBE": {"outcomes": {"50 to 150 °C": "no growth of NiSi, with solid Si3N4 favoured", "175 to 300 °C": "no growth of NiSi, with solid SiO2 favoured", "325 °C": "no growth of NiSi, with solid C favoured", "350 °C": "no growth of NiSi, with solid SiO2 favoured", "375 °C": "no growth of NiSi", "400 to 575 °C": "self-limited growth, off the film's composition", "600 to 650 °C": "unlimited growth, off the film's composition, with solid C favoured"}, "°C": [100, 150, 200, 250, 300, 350, 400], "Ni in a cycle": [0, 0, 0, 0.0051, 0.012, 0.029, 0.23], "Si in a cycle": [0, 0, 0, 0, 0, 0, 0], "Ni from the precursor alone, with no sink for its carbon": [0, 0, 0, 0, 0, 0, 0.021], "Ni from the precursor alone, if its residues can form solids, and its carbon graphite, with no barrier": [0, 0, 0, 0, 0, 0, 0.022], "still_changing_in_the_last_cycle": "225 and 325 to 350 °C", "earlier_cycles_that_did_grow_where_the_last_doesn't,_if_ten_or_more": {"375 °C": 11}, "C left in broken ligands by its first dose": [13, 15, 15, 15, 15, 11, 8.1], "at_375_°C_where_the_cycles_give_no_growth": {"left_on_each_nm2": {"O*": 9.1, "Ni*": 7.0, "N*": 0.33}, "most_limiting_step": "2 OH* → H2O* + O*, in the dose and purge of H2. Its barrier on the bare face is 0.79 eV. Made ten times faster both ways, it raises the growth a few cycles later from 0.15 to 0.27, the most of 11 tried that pile up no residue. Over the last 20 of 200 more cycles the mean growth is 0.3 with that haste, and 0.15 without."}}, "rev-vdW-DF2, if every adsorbate crowds every other": {"50 °C": "no growth of NiSi, with solid Si3N4 favoured", "75 to 225 °C": "no growth of NiSi, with solid C favoured", "250 °C": "no growth of NiSi, with solid Si3N4 favoured", "275 °C": "no growth of NiSi, with solid C favoured", "300 °C": "no growth of NiSi, with solid Si3N4 favoured", "325 °C": "no growth of NiSi, with solid C favoured", "350 to 425 °C": "no growth of NiSi, with solid SiO2 favoured", "450 to 475 °C": "self-limited growth, off the film's composition, with solid SiO2 favoured", "500 to 575 °C": "self-limited growth, off the film's composition", "600 to 650 °C": "unlimited growth, off the film's composition"}, "rev-vdW-DF2, if a metal atom can join or leave the film with one halogen, as at a kink": {"50 to 150 °C": "no growth of NiSi, with solid Si3N4 favoured", "175 to 325 °C": "no growth of NiSi, with solid SiO2 favoured", "350 to 450 °C": "self-limited growth, with solid SiO2 favoured", "475 °C": "self-limited growth, off the film's composition, with solid SiO2 favoured", "500 to 525 °C": "self-limited growth, off the film's composition, with solid Si3N4 favoured", "550 °C": "self-limited growth, off the film's composition; a dose converts or removes nearly all of the main solid within reach, so the amounts may depend on that assumed depth", "575 to 600 °C": "self-limited growth, off the film's composition", "625 to 650 °C": "unlimited growth, off the film's composition, with solid Si3N4 favoured"}}, "one_simulated_cycle": {"about": "Cycle 39 of rev-vdW-DF2's simulation at 375 °C, on each nm². Only the largest amounts are given.", "doses": [{"dose": "NiCp(NO)", "gases_given_off_less_taken_up": {"NiCp(NO)(g)": -0.35}, "left_after_its_purge": {"O*": 9.8, "Si*": 6.0, "N*": 0.42, "cyclo[CH(Si)CHCHCHCH]*": 0.35, "Ni*": 0.091}, "change_in_solids": {"NiSi(s)": 0.84, "Ni3Si2(s)": -0.092, "Ni2Si(s)": -0.082}}, {"dose": "Si2Cl6", "gases_given_off_less_taken_up": {"Si2Cl6(g)": -0.17}, "left_after_its_purge": {"O*": 9.8, "Si*": 5.1, "SiCl*": 0.96, "N*": 0.42, "cyclo[CH(Si)CHCHCHCH]*": 0.32}, "change_in_solids": {"NiSi(s)": 0.57, "Ni3Si2(s)": -0.12, "Ni2Si(s)": -0.072, "NiSi2(s)": 0.025}}, {"dose": "H2", "gases_given_off_less_taken_up": {"H2(g)": -1.6, "HCl(g)": 1.0, "NH3(g)": 0.35, "CpH(g)": 0.35, "H2O(g)": 0.35}, "left_after_its_purge": {"O*": 9.4, "Si*": 6.9, "Ni*": 0.14, "N*": 0.063}, "change_in_solids": {"NiSi(s)": -1.1, "Ni3Si2(s)": 0.22, "Ni2Si(s)": 0.16, "NiSi2(s)": -0.028}}]}, "simulated_window_up_to_400_°C": {"rev-vdW-DF2": "none", "r²SCAN+rVV10": "none", "optB88-vdW": "none", "RPBE": "none", "agreement": "No functional has one.", "rev-vdW-DF2, if every adsorbate crowds every other": "none", "rev-vdW-DF2, if a metal atom can join or leave the film with one halogen, as at a kink": "none", "self-limited growth, without the window's other conditions": {"rev-vdW-DF2": "350 to 400 °C", "r²SCAN+rVV10": "none", "optB88-vdW": "none", "RPBE": "400 °C"}}}